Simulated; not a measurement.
{"formula": "SrLa2Zn6", "space_group": "P6/mmm", "property": "Raman spectrum", "method": {"name": "harmonic modes at Γ, from force constants by perturbation theory in r²SCAN", "program": "The DFT code, with our own scripts for the modes and their symmetries", "known_error": "In our tests on 8 metals, half of 23 measured Raman lines were met within 2.1%, but three were 13 to 15% off."}, "notes": ["The lines' areas aren't calculated.", "The k-points can move a metal's low modes far: in our tests a denser mesh raised one by half in one metal, and made a large imaginary one real in another."], "caution": "Some of these results are doubtful; see the notes after them.", "structure": {"cell": {"a": 7.945, "c": 3.838}, "sites": [["Sr", "1a", 0, 0, 0], ["La", "2c", "1/3", "2/3", 0], ["Zn", "6k", 0.3337, 0, 0.5]], "relaxed_in": "r²SCAN", "starting_structure": "a calculated one from the Alexandria database"}, "values": {"lines_allowed_by_symmetry": 5, "strongest_line_cm-1": null, "strongest_line_percent_of_area": null, "strongest_line_efficiency_1e-9_per_cm_per_sr": null, "total_efficiency_1e-9_per_cm_per_sr": null, "lines": [{"frequency_cm-1": 70, "symmetry": "E2g", "kinetic_energy_and_motion": "La 79%, Zn 21%"}, {"frequency_cm-1": 104, "symmetry": "E1g", "kinetic_energy_and_motion": "Zn 100%"}, {"frequency_cm-1": 139, "symmetry": "E2g", "kinetic_energy_and_motion": "Zn 80%, La 20%"}, {"frequency_cm-1": 161, "symmetry": "E2g", "kinetic_energy_and_motion": "Zn 99%"}, {"frequency_cm-1": 162, "symmetry": "A1g", "kinetic_energy_and_motion": "Zn 100%"}], "optical_modes_by_where_symmetry_allows_them": {"Raman": "A1g + E1g + 3E2g", "infrared": "2A2u + 3E1u", "neither Raman nor infrared": "A2g + B1g + B1u + B2g + B2u + E2u"}}, "ground_state": {"method": "r²SCAN", "program": "dft", "energy_above_hull_meV_per_atom": 28, "magnetic_order": "none"}, "notes_on_the_results": {"notes": ["In r²SCAN the crystal has no gap, so any laser would be in resonance.", "Its harmonic spectrum, by frozen waves, has a mode of 51i cm⁻¹ at L, so the crystal may distort at 0 K, and all of this is for the undistorted structure."]}, "run_times": {"this_property": ["r²SCAN DFPT Γ-point phonons with their ground state (9 atoms, 637 k-points): 6.7 min on 16 vCPUs (AMD EPYC)."]}}